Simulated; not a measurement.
{"formula": "LiReBr6", "space_group": "C2/m", "property": "relaxed structure and formation energy", "method": {"name": "r²SCAN+rVV10", "program": "dft", "known_error": "On layered crystals in our tests, it missed measured formation enthalpies by 0.08 eV per atom and volumes by 1.9% on average. Its competing phases and elements may have used any of our builds. Put on one zero, their energies agreed within 0.13 meV per atom in nine of ten, but about one magnetic run in fifty ended in another state."}, "notes": ["The values with spin–orbit coupling rest on a further run, with no atom moved and the spins started along c. All the others leave it out.", "The hull is built from a list of measured and predicted phases of these elements, in the same method. Most of those were relaxed by a learned potential and then loosely by DFT, which in a few left the potential's cell as it was.", "In our tests the cohesive energies of 22 transition metals missed by 0.4 eV per atom on average, and a compound carries its elements' errors in proportion.", "The states at the Fermi level are averaged over about 0.1 eV.", "A label such as Br1 counts that element's sites, in the structure's order.", "The formation energy is relative to bcc Li, hcp Re and solid Br₂.", "Our list of phases has no other structure of this formula, so none was compared.", "Without a U, r²SCAN+rVV10 can turn an insulating oxide or halide with moments into a metal.", "The magnetic orders were compared without spin–orbit coupling, which is strong on Re, and can change which is lowest.", "r²SCAN+rVV10 can give a metal moments that are too large, or that the real one lacks, and can choose the wrong order."], "values": {"formation_energy_eV_per_atom": -0.67, "energy_above_hull_meV_per_atom": 39, "cohesive_energy_eV_per_atom": 2.98, "band_gap_eV": 0.0, "states_at_fermi_level_per_eV_per_atom": 0.45, "unenhanced_sommerfeld_coefficient_mJ_per_K2_per_mol_of_atoms": 1.05, "density_g_per_cm3": 5.15, "volume_Å3_per_atom": 27.09, "magnetic_order": "ferromagnetic", "kind_of_order_is_decided_in_this_method": true, "net_moment_μB_per_formula_unit": 2.0, "formation_energy_with_spin_orbit_eV_per_atom": -0.667, "band_gap_with_spin_orbit_eV": 0.0, "states_at_fermi_level_with_spin_orbit_per_eV_per_atom": 0.32, "dimensions_of_bonding": 2, "is_polar": false, "nearest_neighbours_Å": {"Re–Br": 2.45, "Li–Br": 2.59}, "neighbours": {"Li": "6 Br (4 at 2.59 and 2 at 2.90 Å) [LiBr₆ octahedron, uneven bonds, angles 86 to 94°]", "Re": "6 Br (2 at 2.45 and 4 at 2.49 Å) [ReBr₆ octahedron]", "Br1": "1 Re at 2.45 Å and 1 Li at 2.90 Å", "Br2": "1 Re at 2.49 Å and 1 Li at 2.59 Å"}, "shortest_distances_of_other_pairs_Å": {"Li–Re": 3.65}, "lowest_mixture_of_other_formulas": [{"formula": "Li2ReBr6", "space_group": "P-31m", "share_of_atoms": 0.562, "formation_energy_eV_per_atom": -1.023, "structure_is_from": "our own calculations"}, {"formula": "ReBr5", "space_group": "P-1", "share_of_atoms": 0.375, "formation_energy_eV_per_atom": -0.356, "structure_is_from": "OQMD"}, {"formula": "Br2", "share_of_atoms": 0.062}], "energy_above_that_mixture_meV_per_atom": 39}, "structure": {"cell": {"a": 6.544, "b": 11.112, "c": 6.406, "beta": 111.47}, "sites": [["Li", "2a", 0, 0, 0], ["Re", "2d", 0, 0.5, 0.5], ["Br", "4i", 0.272, 0, 0.73], ["Br", "8j", 0.237, 0.3406, 0.7446]], "relaxed_in": "r²SCAN+rVV10", "before_relaxation": {"source": "a calculated one from the Alexandria database", "space_group": "C2/m", "cell": {"a": 6.811, "b": 12.328, "c": 6.713, "beta": 113.74}, "sites": [["Li", "2a", 0, 0, 0], ["Re", "2d", 0, 0.5, 0.5], ["Br", "4i", 0.2839, 0, 0.719], ["Br", "8j", 0.2388, 0.3556, 0.7427]]}}, "notes_on_the_results": {"notes": ["DFT reaches this structure both by itself and after a learned potential has taken the relaxation's first steps. No distortion of lower symmetry was looked for, except any that an order of spins or orbitals brings, so the crystal may be unstable against one.", "Through its 6 Br, Li shares edges with 2 Re, and corners with 2 Re. Through its 6 Br, Re shares edges with 2 Li, and corners with 2 Li.", "The strongest bonds, judged by their lengths, form layers, and the shortest contact between those is Br–Br at 3.78 Å."]}, "run_times": {"relaxation_and_ground_state": ["The learned potential PET-MAD, first guess at the structure, which DFT may not use (8 atoms): 11 s on 4 vCPUs (AMD EPYC).", "r²SCAN+rVV10 single point, 9 runs (8 atoms): from 6 s (100 k-points, light settings) to 13 s (80 k-points, spin-polarised, light settings) on 4 vCPUs (Intel Xeon), summing to 97 s.", "r²SCAN+rVV10 single point, 12 runs (spin-polarised, light settings): from 4 s (8 atoms, 128 k-points) to 21 s (32 atoms, 40 k-points) on 16 vCPUs, summing to 1.9 min.", "r²SCAN+rVV10 relaxation, 6 runs (spin-polarised): from 9 s (8 atoms, 4×4×4 k-mesh, 6 steps) to 3.1 min (32 atoms, 128 k-points, 5 steps) on 16 vCPUs, summing to 4.7 min.", "r²SCAN+rVV10 single point with band energies, 2 runs (8 atoms, 8×8×8 k-mesh, spin-polarised): 19 s (bands at 282 k-points) and 27 s (bands at 23 k-points) on 16 vCPUs.", "r²SCAN+rVV10 single point with density of states (8 atoms, 100 k-points, 800-point k-mesh for the density of states, spin-polarised): 10 s on 16 vCPUs (Intel Xeon).", "r²SCAN+rVV10+SOC single point with density of states (8 atoms, 100 k-points, 800-point k-mesh for the density of states): 28 s on 16 vCPUs (Intel Xeon).", "Together these used 2.3 vCPU-hours."]}}